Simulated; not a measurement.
{"formula": "Ca3(BO3)2", "space_group": "R-3c", "property": "orbital make-up of the electronic states", "method": {"name": "r²SCAN, with Löwdin's projections of the states", "program": "our DFT code", "known_error": "In our tests on 61 crystals, our DFT code and VASP agreed within 0.05 eV on a centre and 1 point on a share nine times in ten, but another choice of orbitals often changes a share by 10 to 60% of itself, and typically moves a centre by 0.1 eV, or by 0.3 for an early metal's d and 0.7 for a metal's p."}, "notes": ["Our DFT code projects the states on free atoms' orbitals, made orthogonal by Löwdin's method, and our own script averages over energy, so counts and shares are approximate.", "A shell's centre is the mean energy of the middle 80% of its filled states, over all its element's atoms, and its marks are the means around their 10% and 90% points. Its count includes its share of the bonds, so a formally empty shell has one too.", "What a shell has below the lowest energy that is counted, as in the 2s bands of N, O and F, is left out, so its count can be short.", "Energies are from the valence-band top, and states are counted down to −12 eV. A shell may have gaps between its marks, so its centre is a mean and needn't be a level. Weight in a distant band can pull a mark far out, and the centre too.", "The shares of the highest filled and the lowest empty state are means over any states that are degenerate with them. Those within 0.3 eV can differ, since a flatter band nearby can outweigh that state.", "The empty d shell of Ca is projected on for the shares, and not for the counts.", "The d shell of Ca is wide enough to take in part of the neighbours' states, so its weight in the filled states can be too high.", "The remaining notes are on the crystal's structure and ground state.", "The gap in r²SCAN is typically 20 to 30% too narrow, by our tests."], "caution": "Some of these results are doubtful; see the notes after them.", "values": {"filled_shells": {"B 2p": {"electrons_per_atom": 1.0, "centre_eV": -4.03, "lower_mark_eV": -4.7, "upper_mark_eV": -2.5}, "O 2p": {"electrons_per_atom": 5.1, "centre_eV": -2.28, "lower_mark_eV": -5.0, "upper_mark_eV": -0.6}}, "shares_within_0.3_eV_of_the_valence_band_top_percent": {"O 2p": 94, "Ca 3d": 5, "the rest": 1}, "shares_within_0.3_eV_of_the_conduction_band_bottom_percent": {"B 2p": 8, "Ca 3d": 6, "O 2p": 5, "the rest": 82}, "shares_of_the_highest_filled_state_percent": {"O 2p": 96, "Ca 3d": 3, "the rest": 1}, "shares_of_the_lowest_empty_state_percent": {"B 2p": 6, "Ca 3d": 4, "O 2p": 2, "the rest": 87}}, "structure": {"cell": {"a": 8.624, "c": 11.775}, "sites": [["Ca", "18e", 0.3586, 0, 0.25], ["B", "12c", 0, 0, 0.1175], ["O", "36f", 0.0131, 0.1663, 0.3849]], "relaxed_in": "r²SCAN", "starting_structure": "a measured one from the Crystallography Open Database"}, "ground_state": {"method": "r²SCAN", "program": "our DFT code", "energy_above_hull_meV_per_atom": 0, "magnetic_order": "none"}, "notes_on_the_results": {"notes": ["The rest of the states lies in shells that aren't named, such as most elements' outer s, or in no orbital, as between the atoms. At the conduction-band bottom it is so large that the named shells are a poor description. Most metals' empty p shells aren't projected on, so their neighbours' counts and shares take in part of that weight.", "The remaining notes are on the crystal's structure and ground state.", "Learned potentials relaxed some other structures of this formula and put them higher, and DFT didn't calculate them, so one may still be lower."]}, "run_times": {"this_property": ["Our DFT code, r²SCAN single point with density of states, 2 runs (22 atoms, 4×4×4 k-mesh, 9×9×9 k-mesh for the density of states): 11 to 13 s each on 16 vCPUs (AMD EPYC).", "Of these, the runs added for the analysis of the shells used 3.5 vCPU-minutes.", "Of these, the runs added for the analysis of the band edges used 2.9 vCPU-minutes."]}}